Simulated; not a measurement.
{"material": "amorphous SiO₂/largely crystalline HfO₂ with an oxide layer of 75% Y and 25% Nb", "family": "dipole layers between amorphous silica and largely crystalline hafnia", "design": {"dopant": "Nb", "codopant": "Y", "share": 75}, "added_cations_1e14_per_cm2": {"Nb": 1.81, "Y": 5.44}, "method": "Learned potentials made this structure. NEP89 quenched the two films, and PET-MAD relaxed them, and then, with every mass set to 25 u, melted the middle of the stack at 5000 K, held it at 3200 K for 4.5 ps, cooled it to 1400 K in 9 ps and then to 100 K, and relaxed it. r²SCAN at 500 eV (PAW, Γ point, dipole correction) then relaxed it for up to 12 steps, towards 0.12 eV/Å. Atoms tagged 0 stayed where the potentials put them, and those tagged 2 moved as one body. The undoped stacks' and crystalline oxides' values were calculated beforehand in the DFT code, with the same PAW files. A threshold shift is the vacuum step of a blank, which is the same stack with a layer of HfO₂, less this stack's.", "check_against_measurements": "This method missed its check: for six elements, differences between mean shifts were 0.32 V off, where 0.25 was allowed and predicting no change gives 0.44. That supports a large change's direction, and not its size. The other quantities are unchecked. No measured shift was compared for Nb. Measured with Y alone, in other stacks: −0.14 V for 0.1 nm of its oxide, and −0.22 V for 0.7 nm (Zheng et al., IEEE Transactions on Electron Devices, 2022).", "limits": "There is no silicon channel, gate metal or fixed charge, and the layer was put at the interface by hand. The potentials have no explicit long-range electrostatics. PET-MAD's energies favour large dipoles more than r²SCAN's do, so it probably exaggerates differences between layers. The slab's free faces can set its gap. The melt's height is fixed by an assumed volume for each oxide, which the added thickness mostly repeats.", "note": "This is one small glass. Its step scatters from glass to glass by 0.6 to 1.2 V, depending on the layer, so only the mean of many is a prediction. A state's shares are as the DFT code divides it among the atoms, and another division would give other shares.", "zero_of_the_shifts": "The blank only adds HfO₂ to HfO₂, which should shift nothing, yet its vacuum step lies 0.26 ± 0.05 V from that of the stack with no layer, for an unknown cause. So the zero of these shifts is unsure by about that much, and those from the blank were mostly more negative than the measured ones.", "threshold_shift_of_all_cells_V": {"mean": -0.374, "standard_error": 0.071, "cells": 128, "mean_from_the_stack_with_no_layer": -0.109}, "r2SCAN": {"vacuum_step_hafnia_less_silica_eV": -1.958, "slab_gap_eV": 3.271, "highest_filled_state_shares": {"O": 0.96, "Si": 0.02, "Hf": 0.0, "Y": 0.02, "Nb": 0.0}, "lowest_empty_state_shares": {"O": 0.36, "Si": 0.0, "Hf": 0.07, "Y": 0.02, "Nb": 0.54}, "threshold_shift_V": 0.339, "largest_force_left_eV_per_angstrom": 0.079, "dopants": {"Nb": {"effective_coordination_number": 4.19, "oxygen_bond_angstrom": 1.873, "share_of_its_oxygens_on_Si": 0.11, "share_of_its_oxygens_on_Hf": 0.78}, "Y": {"effective_coordination_number": 5.53, "oxygen_bond_angstrom": 2.282, "share_of_its_oxygens_on_Si": 0.27, "share_of_its_oxygens_on_Hf": 0.73}}, "Si_O_Si_bridges": 42, "oxygens_on_one_Si": 12, "O_O_bonds": 0}, "structure_from_the_learned_potentials": {"cell_angstrom": [10.5, 10.5, 30.0], "elements": "O O O O O O Si Si O Si Si O Si Si O O O Si O O O O O Si O Si O O O O O O Si O O Si Si Si O Si O O O O Si O O O Si O O Si Si Si O Si O O O Si O Si O O O Si O O O Si O O O Hf O Hf O O Hf O O O O O Hf Hf O O O O O O Hf O Hf O O O O Hf O O O O O O Hf Hf Hf Hf O O Hf O O O Hf Hf O O O Hf O O O Hf Hf Hf O Hf O O O Hf Hf O O Hf O O O O O Hf Y O Nb O O O O O Y Y O Y O O O O O Nb Y Y O O", "tags": "0100101101011100000011111000011001011101100101010000111000100011111111112112211222121222121121121111222111121211222221222121222221211211121121111111111111111111111111", "positions_angstrom": [[6.141, 8.973, 7.681], [4.297, 8.471, 16.533], [9.391, 1.949, 9.441], [10.166, 5.298, 6.635], [1.056, 7.613, 10.076], [6.963, 2.756, 8.793], [8.357, 3.198, 9.553], [10.111, 2.27, 13.899], [1.742, 6.793, 5.863], [4.554, 8.759, 10.849], [8.683, 5.002, 7.241], [9.177, 0.361, 11.522], [7.101, 1.937, 13.982], [1.305, 7.824, 15.564], [5.403, 3.307, 6.835], [3.148, 7.397, 8.039], [1.824, 9.548, 8.364], [3.17, 6.574, 6.635], [3.683, 3.306, 8.813], [4.172, 9.455, 9.43], [5.701, 9.624, 11.6], [6.805, 1.776, 15.614], [8.407, 5.652, 13.011], [3.252, 3.972, 10.384], [5.049, 7.279, 10.5], [0.199, 6.823, 6.385], [8.494, 9.266, 6.957], [4.538, 7.1, 5.906], [6.724, 8.22, 5.385], [2.858, 2.92, 11.566], [8.559, 2.63, 13.798], [7.877, 6.436, 7.019], [0.592, 8.653, 8.951], [2.0, 5.077, 10.33], [10.077, 9.801, 9.434], [9.055, 0.417, 9.91], [1.935, 8.392, 12.63], [6.24, 9.667, 13.123], [7.638, 0.006, 9.195], [8.456, 5.224, 11.459], [1.962, 8.563, 14.262], [3.407, 5.007, 6.886], [8.854, 4.558, 8.814], [1.425, 6.848, 12.377], [5.357, 8.448, 6.324], [5.909, 2.821, 13.43], [4.016, 9.436, 6.666], [2.755, 1.922, 14.184], [8.147, 7.855, 6.175], [7.968, 3.675, 6.555], [6.979, 1.038, 6.848], [7.304, 10.127, 7.668], [2.184, 2.983, 13.085], [5.572, 5.792, 10.264], [7.222, 0.431, 13.356], [4.506, 4.257, 7.802], [0.11, 7.644, 7.787], [5.345, 5.358, 8.715], [4.971, 10.04, 14.145], [3.329, 9.028, 8.114], [9.567, 7.525, 5.407], [6.842, 2.643, 7.183], [8.293, 3.63, 11.112], [4.961, 4.476, 19.229], [3.361, 8.619, 11.93], [10.085, 10.097, 12.64], [4.58, 4.727, 10.997], [1.024, 9.62, 12.058], [7.127, 5.838, 10.719], [0.981, 6.229, 10.921], [9.936, 5.737, 10.965], [1.223, 8.906, 16.803], [10.304, 3.497, 24.613], [4.327, 6.282, 16.655], [10.306, 5.192, 20.937], [10.303, 10.187, 23.087], [5.053, 9.069, 22.8], [8.284, 10.32, 18.912], [5.058, 6.238, 20.36], [5.052, 6.347, 22.601], [5.054, 3.818, 22.791], [6.801, 3.498, 24.61], [9.88, 4.869, 17.073], [8.553, 9.072, 22.794], [5.138, 1.029, 20.359], [6.803, 4.936, 23.081], [10.305, 6.303, 24.552], [10.301, 1.054, 24.564], [6.844, 8.275, 13.62], [1.552, 9.068, 22.796], [0.214, 2.776, 15.307], [3.209, 5.125, 20.889], [1.552, 7.595, 24.184], [3.318, 10.454, 21.003], [2.974, 3.883, 18.988], [8.554, 3.822, 22.798], [10.271, 0.264, 20.853], [6.993, 4.508, 17.337], [10.413, 7.75, 20.191], [8.527, 7.282, 14.071], [5.06, 1.096, 22.603], [8.553, 6.35, 22.598], [3.3, 8.743, 24.615], [1.371, 3.046, 17.662], [1.149, 2.982, 20.191], [2.351, 6.666, 16.112], [7.833, 1.159, 17.278], [1.553, 2.348, 24.189], [6.846, 3.71, 19.333], [5.052, 7.596, 24.187], [8.842, 2.486, 18.996], [1.464, 5.387, 18.854], [10.305, 4.934, 23.081], [3.303, 6.301, 24.556], [1.557, 6.345, 22.598], [10.301, 8.745, 24.611], [3.303, 10.182, 23.086], [8.635, 6.62, 20.502], [6.802, 6.304, 24.555], [6.803, 8.746, 24.613], [8.554, 1.102, 22.603], [1.697, 1.1, 20.487], [1.555, 3.815, 22.794], [8.508, 7.454, 18.402], [3.304, 3.495, 24.612], [3.304, 4.933, 23.082], [8.552, 7.6, 24.183], [5.054, 2.35, 24.185], [3.305, 1.053, 24.556], [8.357, 1.087, 20.529], [1.549, 1.095, 22.606], [6.779, 2.392, 20.894], [6.804, 7.518, 20.583], [6.803, 10.188, 23.088], [10.38, 3.963, 19.016], [3.608, 0.619, 16.63], [6.737, 5.089, 20.955], [8.553, 2.349, 24.19], [6.793, 10.315, 20.953], [1.49, 0.097, 18.744], [6.807, 1.055, 24.564], [10.325, 0.639, 13.888], [6.304, 1.849, 18.535], [1.532, 6.523, 20.526], [3.122, 9.158, 18.468], [8.538, 5.044, 19.232], [4.988, 10.098, 15.995], [2.516, 4.356, 13.957], [7.692, 6.837, 15.847], [3.476, 4.417, 16.988], [6.725, 9.966, 16.809], [4.932, 10.077, 18.964], [6.647, 8.804, 18.867], [10.156, 9.343, 18.442], [0.567, 2.905, 12.754], [1.331, 4.634, 15.934], [9.714, 0.54, 16.9], [3.142, 7.588, 19.992], [3.523, 2.126, 19.735], [5.139, 5.566, 15.152], [5.306, 6.952, 18.411], [8.277, 5.823, 17.252], [1.292, 1.124, 16.341], [4.495, 3.528, 14.813], [9.425, 8.756, 13.177], [10.41, 7.053, 15.242]]}, "structure_after_r2SCAN": {"cell_angstrom": [10.5, 10.5, 30.0], "elements": "O O O O O O Si Si O Si Si O Si Si O O O Si O O O O O Si O Si O O O O O O Si O O Si Si Si O Si O O O O Si O O O Si O O Si Si Si O Si O O O Si O Si O O O Si O O O Si O O O Hf O Hf O O Hf O O O O O Hf Hf O O O O O O Hf O Hf O O O O Hf O O O O O O Hf Hf Hf Hf O O Hf O O O Hf Hf O O O Hf O O O Hf Hf Hf O Hf O O O Hf Hf O O Hf O O O O O Hf Y O Nb O O O O O Y Y O Y O O O O O Nb Y Y O O", "tags": "0100101101011100000011111000011001011101100101010000111000100011111111112112211222121222121121121111222111121211222221222121222221211211121121111111111111111111111111", "positions_angstrom": [[6.141, 8.973, 7.681], [3.999, 8.206, 16.508], [9.391, 1.949, 9.441], [10.166, 5.298, 6.635], [1.046, 7.603, 10.072], [6.963, 2.756, 8.793], [8.354, 3.191, 9.537], [9.925, 2.165, 13.714], [1.742, 6.793, 5.863], [4.489, 8.733, 10.847], [8.683, 5.002, 7.241], [9.098, 0.315, 11.509], [6.959, 1.859, 13.889], [1.13, 7.635, 15.465], [5.403, 3.307, 6.835], [3.148, 7.397, 8.039], [1.824, 9.548, 8.364], [3.17, 6.574, 6.635], [3.683, 3.306, 8.813], [4.172, 9.455, 9.43], [5.632, 9.59, 11.596], [6.804, 1.809, 15.531], [8.346, 5.558, 12.98], [3.226, 3.951, 10.356], [4.968, 7.246, 10.516], [0.199, 6.823, 6.385], [8.494, 9.266, 6.957], [4.538, 7.1, 5.906], [6.724, 8.22, 5.385], [2.771, 2.872, 11.484], [8.389, 2.535, 13.539], [7.877, 6.436, 7.019], [0.592, 8.653, 8.951], [1.982, 5.068, 10.292], [10.077, 9.801, 9.434], [9.049, 0.415, 9.898], [1.862, 8.345, 12.607], [6.099, 9.569, 13.139], [7.638, 0.006, 9.195], [8.421, 5.212, 11.411], [1.82, 8.486, 14.25], [3.407, 5.007, 6.886], [8.854, 4.558, 8.814], [1.4, 6.793, 12.354], [5.357, 8.448, 6.324], [5.706, 2.659, 13.353], [4.016, 9.436, 6.666], [2.552, 1.771, 14.04], [8.147, 7.855, 6.175], [7.968, 3.675, 6.555], [6.979, 1.038, 6.848], [7.304, 10.127, 7.668], [2.008, 2.856, 12.952], [5.534, 5.777, 10.27], [7.089, 0.313, 13.397], [4.506, 4.257, 7.802], [0.11, 7.644, 7.787], [5.345, 5.358, 8.715], [4.792, 9.881, 14.132], [3.329, 9.028, 8.114], [9.567, 7.525, 5.407], [6.842, 2.643, 7.183], [8.248, 3.626, 11.081], [4.607, 4.176, 19.086], [3.286, 8.612, 11.924], [9.974, 9.992, 12.603], [4.55, 4.692, 10.992], [0.931, 9.56, 12.045], [7.098, 5.859, 10.696], [0.957, 6.203, 10.89], [9.907, 5.728, 10.945], [0.983, 8.632, 16.753], [9.938, 3.152, 24.423], [4.072, 6.032, 16.552], [9.964, 4.882, 20.743], [9.936, 9.843, 22.898], [4.686, 8.725, 22.61], [7.968, 10.03, 18.754], [4.726, 5.941, 20.194], [4.686, 6.003, 22.411], [4.687, 3.473, 22.601], [6.434, 3.154, 24.42], [9.532, 4.632, 16.91], [8.186, 8.728, 22.605], [4.806, 0.75, 20.147], [6.436, 4.592, 22.891], [9.939, 5.959, 24.363], [9.934, 0.71, 24.374], [6.709, 8.166, 13.577], [1.185, 8.723, 22.606], [-0.026, 2.676, 15.134], [2.833, 4.792, 20.718], [1.185, 7.251, 23.994], [2.95, 10.096, 20.766], [2.622, 3.588, 18.816], [8.187, 3.478, 22.609], [9.912, -0.051, 20.68], [6.612, 4.267, 17.18], [10.107, 7.457, 20.059], [8.39, 7.186, 14.021], [4.694, 0.752, 22.414], [8.186, 6.005, 22.408], [2.933, 8.399, 24.425], [1.053, 2.798, 17.488], [0.787, 2.698, 19.998], [2.141, 6.445, 15.958], [7.579, 0.925, 17.127], [1.186, 2.004, 23.999], [6.49, 3.432, 19.156], [4.686, 7.252, 23.997], [8.497, 2.206, 18.824], [1.122, 5.11, 18.655], [9.938, 4.59, 22.891], [2.937, 5.956, 24.367], [1.191, 6.0, 22.409], [9.934, 8.4, 24.422], [2.936, 9.837, 22.896], [8.301, 6.34, 20.331], [6.435, 5.96, 24.366], [6.436, 8.401, 24.423], [8.187, 0.758, 22.414], [1.343, 0.832, 20.325], [1.188, 3.471, 22.605], [8.195, 7.189, 18.298], [2.937, 3.15, 24.422], [2.937, 4.589, 22.892], [8.185, 7.255, 23.993], [4.688, 2.006, 23.996], [2.939, 0.708, 24.366], [8.004, 0.781, 20.351], [1.182, 0.751, 22.416], [6.429, 2.089, 20.722], [6.47, 7.228, 20.448], [6.436, 9.843, 22.898], [10.031, 3.692, 18.827], [3.233, 0.406, 16.504], [6.396, 4.777, 20.785], [8.187, 2.005, 24.0], [6.432, 10.003, 20.755], [1.127, -0.125, 18.598], [6.441, 0.71, 24.374], [10.181, 0.537, 13.856], [5.959, 1.569, 18.374], [1.2, 6.206, 20.347], [2.751, 8.934, 18.428], [8.182, 4.764, 19.068], [4.631, 9.852, 15.974], [2.284, 4.208, 13.861], [7.483, 6.678, 15.75], [3.186, 4.18, 16.848], [6.422, 9.796, 16.631], [4.622, 9.825, 18.715], [6.337, 8.519, 18.714], [9.843, 9.08, 18.294], [0.41, 2.735, 12.564], [1.05, 4.474, 15.814], [9.433, 0.268, 16.745], [2.858, 7.229, 19.81], [3.166, 1.839, 19.613], [4.896, 5.377, 15.04], [5.114, 6.622, 18.275], [7.921, 5.559, 17.117], [0.98, 0.925, 16.123], [4.261, 3.338, 14.709], [9.311, 8.65, 13.117], [10.244, 6.873, 15.109]]}, "run_times": ["melt and quench of 2 cells with the learned potential PET-MAD, 64 runs (166 atoms): 2,129 to 5,341 s each on 4 vCPUs (AMD EPYC, Intel Xeon).", "r²SCAN relaxation, 128 runs (166 atoms): 112 to 781 s each on 16 vCPUs (AMD EPYC, Intel Xeon).", "HSE06 single point, 4 runs (166 atoms): 390 to 720 s each on 16 vCPUs (AMD EPYC, Intel Xeon)."]}